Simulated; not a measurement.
{"formula": "K3Mg2NiF9", "space_group": "P-3m1", "property": "magnetic ground state among collinear orders", "method": {"name": "r²SCAN+U (U = 2.4 eV on Ni)", "program": "dft", "known_error": "On oxides and halides with a U in our tests, it told rightly whether a magnet has a net moment or is an antiferromagnet in 158 of 184, missed measured ordered moments by 0.3 μB on average, and gave an order to 10 of 11 that really have none. Its competing phases and elements may have used any of our builds. Put on one zero, their energies agreed within 0.13 meV per atom in nine of ten, but about one magnetic run in fifty ended in another state."}, "notes": ["The moments are spins alone, and a site's is that within a sphere whose radius is about 0.4 of its atom's shortest bond.", "In our tests on five chlorides and bromides, the gap in r²SCAN with a U was up to 1.5 eV too narrow. We have tested no fluoride, whose gap may be several eV too narrow.", "The nearest spins form triangles, whose three spins can't all be opposed. So a non-collinear order, which this search leaves out, may be lower."], "caution": "Some of these results are doubtful; see the notes after them.", "structure": {"cell": {"a": 5.643, "c": 6.913}, "sites": [["K", "1a", 0, 0, 0], ["K", "2d", "1/3", "2/3", 0.3365], ["Mg", "2d", "1/3", "2/3", 0.8361], ["Ni", "1b", 0, 0, 0.5], ["F", "3e", 0.5, 0, 0], ["F", "6i", 0.1679, 0.8321, 0.6685]], "relaxed_in": "r²SCAN+U (U = 2.4 eV on Ni)", "starting_structure": "a calculated one from the Alexandria database"}, "values": {"magnetic_order": "antiferromagnetic", "kind_of_order_is_decided_in_this_method": false, "net_moment_μB_per_formula_unit": 0.0, "site_moments_μB": {"Ni": [1.76, -1.76]}, "list_of_orders": [{"order": "the ground state's order (spins opposed in 2/3 of the Ni–Ni pairs at 5.64 Å and all at 6.91 Å)", "energy_meV_per_magnetic_atom": -0.4}, {"order": "spins opposed in 2/3 of the Ni–Ni pairs at 5.64 Å and none at 6.91 Å", "energy_meV_per_magnetic_atom": -0.4}, {"order": "parallel spins", "energy_meV_per_magnetic_atom": 0}, {"order": "spins opposed in none of the Ni–Ni pairs at 5.64 Å and all at 6.91 Å", "energy_meV_per_magnetic_atom": 0.0}]}, "ground_state": {"method": "r²SCAN+U", "program": "dft", "energy_above_hull_meV_per_atom": 2}, "notes_on_the_results": {"notes": ["By their coarse meshes of k-points, the list's energies can be several meV off.", "The lowest orders that were compared lie within 1 meV per magnetic atom of each other, so in this method the crystal would order only below about 10 K, if at all, unless other pairs of spins couple more strongly.", "The magnetic order is undecided, since the lowest states are too close to rank with confidence. One of them has a net moment of 2.0 μB per formula unit, and the values are for another. Spins are opposed in 2/3 of the Ni–Ni pairs at 5.64 Å and in all at 6.91 Å. The spins form alternating (011) layers, 4.0 Å apart.", "This is the lowest state found from five collinear starts. The list's distances and energies, per Ni, are from rougher runs with fewer k-points, on the structure relaxed from parallel spins. With the full k-points, and relaxed only where that promised a gain, this state lies 0.4 meV per Ni below parallel spins. Relaxing this order promised next to no gain, so its structure is the one to which the parallel start relaxed. The gap depends on the order: in r²SCAN+U and on the same k-points, another state, with a net moment of 2.0 μB per formula unit, has a gap that is 0.06 eV narrower. The list leaves out the state without moments, which lies at +3134."]}}